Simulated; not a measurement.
{"formula": "La2ScS3", "space_group": "P-3m1", "property": "optical response and colour of a metal", "method": {"name": "r²SCAN", "program": "dft", "known_error": "In our tests on 21 metals, its reflectance near 633 nm missed the measured one by 4 percentage points in the median, but by 19 to 28 in copper, TiN and AuAl₂, and in an earlier test by 38 in VN."}, "notes": ["The spectrum is that of independent particles, without local fields or spin–orbit coupling. The free electrons' damping isn't calculated, but taken as 0.1 eV. The transitions between bands are smeared by 0.1 eV, and their lifetimes, which would smooth peaks and dips, are left out.", "A reflectance is a flat surface's at normal incidence, and the colour is that of its mirror reflection in daylight. They and ε are means over polarisations. The film is free-standing and has that mean ε, and the sunlight is AM1.5G. The sphere is far smaller than the wavelength, and a value for a range is a mean over photon energy.", "r²SCAN misplaces the f levels of La, so the transitions from or to them are unreliable.", "The lowest plasmon is taken as the first energy at which ε₁ rises through zero with an ε₂ under 2, or under 5 if that zero is sharp. The strongest peak of energy loss can lie far higher."], "values": {"unscreened_plasma_energy_of_free_electrons_eV": 5.12, "least_unscreened_plasma_energy_over_polarisations_eV": 4.83, "polarisation_of_plasmon_and_onset": "along c", "lowest_plasmon_eV": 2.5, "interband_onset_eV": null, "width_of_clear_window_above_plasmon_eV": 0.0, "reflectance_percent": {"450 nm": 14, "550 nm": 40, "633 nm": 63, "650 nm": 65}, "permittivity_at_633_nm": {"ε1": -3.8, "ε2": 2.7}, "interband_ε2": {"0.5 eV": 42, "0.75 eV": 9.2, "1 eV": 4.0, "1.25 eV": 2.7, "1.5 eV": 2.5, "2 eV": 2.2, "3 eV": 2.3, "5 eV": 5.6}, "plasmonic_quality_−ε1/ε2_at_633_nm": 1.4, "colour_CIELAB": {"L*": 71, "a*": 14, "b*": 43, "C*": 45}, "sunlight_absorbed_by_an_opaque_piece_percent": 36, "daylight_through_a_10_nm_film_percent": 77, "width_of_hyperbolic_range_eV": 0.0, "absorption_of_a_small_sphere_in_water_um2_per_um3": {"400 to 700 nm": 46, "700 to 1350 nm": 8.5}, "mean_interband_ε2_from_800_to_2500_nm": 8.0}, "structure": {"cell": {"a": 3.967, "c": 10.006}, "sites": [["La", "2d", "1/3", "2/3", 0.3223], ["Sc", "1a", 0, 0, 0], ["S", "1b", 0, 0, 0.5], ["S", "2d", "1/3", "2/3", 0.8628]], "relaxed_in": "r²SCAN", "starting_structure": "a calculated one from the Open Quantum Materials Database"}, "ground_state": {"method": "r²SCAN", "program": "dft", "energy_above_hull_meV_per_atom": 46, "magnetic_order": "none"}, "notes_on_the_results": {"notes": ["The free electrons' plasma energy is 5.12 eV (4.8 across c and 5.7 along c). The plasmon is given for light polarised along c, where the crystal conducts best. With the transitions between bands, the lowest plasmon lies at 2.50 eV, where that polarisation's ε₁ rises through zero and ε₂, with the free electrons' part, is 1.7. By axis, the lowest plasmons are: none under 8 eV (a zero at 2.47 eV is too damped) across c and 2.50 eV along c.", "Up to 8 eV, the mean ε₂ of the transitions between bands has local peaks of 2.5 at 2.9 eV and 7.8 at 6.1 eV. For light polarised along c, the ε₂ of the transitions between bands is already over 1 at 0.3 eV, the lowest energy that is looked at, so no onset is given. It is over 1 at the plasmon, so no clear window, in which it would stay under 1, opens there.", "Between 0.5 and 5 eV, a small sphere of it in water absorbs with its most prominent peak at 2.06 eV, where its cross-section for each volume is 90 μm² per μm³ and ε is −3.1 + 2.1i for the polarisation that absorbs most. The sphere's plasmon needs ε₁ near −3.5 and a small ε₂.", "From 6.97 eV to 7.05 eV, ε₁ is negative for one polarisation and positive for another. But to count as hyperbolic it has to be larger in size than ε₂ in both, and no such range is 0.05 eV wide. Within that stretch it comes nearest at 7.00 eV, where ε is −0.08 + 6.1i across c and 1.9 + 5.8i along c."]}, "run_times": {"this_property": ["r²SCAN single point with independent-particle optics (6 atoms, 605 k-points, 95 bands, k·p interpolation between the k-points): 60 s on 4 vCPUs (AMD EPYC)."]}}